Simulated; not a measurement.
{"formula": "Sr3B2S6", "space_group": "C2/c", "property": "point defect", "of": {"defect": "B vacancy"}, "method": {"name": "r²SCAN supercell at one k-point, searched from several starting structures in PBEsol, corrected for its size, and set against HSE06's band edges", "program": "VASP 6.6.1, with our DFT code for the band edges and the permittivity, and pydefect 0.10.1 for the correction"}, "notes": ["Charges from +1 to −3 were calculated, in a supercell of 66 atoms whose images lie 10.2 Å apart. There, at one mean-value k-point, away from Γ, VASP relaxed 30 defect structures with PBEsol, and then, with r²SCAN, the best at each charge that the defect held. A relaxation stops, often at its first step in the second functional, once it is predicted to gain under 4 meV more in the first or 8 meV in the second, and that gain is counted. One that runs out of steps may have up to 50 meV left. The size correction (after Kumagai and Oba) uses a static permittivity of 8.8 to 9.2 by axis.", "At a charge of −1 or above, the vacancy's holes can bond the anions around it in many ways. So further starting structures brought those anions together, or moved one towards the empty site. The most promising new structures, if any, were also relaxed in r²SCAN, and count where it finds them clearly lower. A still lower one isn't ruled out.", "The remaining notes are on the crystal's structure and ground state.", "The gap in r²SCAN is typically 20 to 30% too narrow, by our tests."], "caution": "Some of these results are doubtful; see the notes after them.", "values": {"host_band_gap_eV": 3.3, "stable_charges": [1, -1, -3], "further_charges_may_be_stable": true, "transition_levels": [{"charges": "+1/-1", "above_valence_band_eV": 1.56, "below_conduction_band_eV": 1.74}, {"charges": "-1/-3", "above_valence_band_eV": 2.54, "below_conduction_band_eV": 0.76}], "formation_energy_with_fermi_level_at_valence_band_top_eV": {"+1": -0.23, "0": 1.48, "-1": 2.89, "-2": 5.51, "-3": 7.97}, "formation_energy_with_fermi_level_in_mid_gap_eV": 1.24, "growth_for_these_energies": {"favours_the_defect": "most", "chemical_potentials_from_elements_at_0_K_eV": {"B": -1.49}, "in_equilibrium_with": ["elemental S", "solid SrS from the Materials Project"]}, "opposite_growth": {"chemical_potentials_from_elements_at_0_K_eV": {"B": -0.22}, "in_equilibrium_with": ["solid SrS from the Materials Project", "solid B₆S from our own calculations"], "adds_to_formation_energy_eV": 1.26}, "capture_of_a_carrier": {"charge_before": 0, "captures": "hole", "zero_phonon_line_eV": 1.71, "relaxation_energy_eV": 1.38, "mean_phonon_energy_meV": 18, "huang_rhys_factor": 76.7, "classical_barrier_to_nonradiative_capture_eV": 0.02, "emission_peak_if_radiative_eV": null, "emission_width_at_300_K_eV": null}}, "structure": {"cell": {"a": 10.241, "b": 6.646, "c": 15.512, "beta": 102.3}, "sites": [["Sr", "4e", 0, 0.0192, 0.25], ["Sr", "8f", 0.1628, 0.4862, 0.5868], ["B", "8f", 0.1386, 0.3967, 0.8649], ["S", "8f", 0.0744, 0.2027, 0.9294], ["S", "8f", 0.111, 0.3416, 0.3923], ["S", "8f", 0.2218, 0.3069, 0.7801]], "relaxed_in": "r²SCAN", "starting_structure": "a measured one from the Crystallography Open Database"}, "ground_state": {"method": "r²SCAN", "program": "our DFT code", "energy_above_hull_meV_per_atom": 0, "magnetic_order": "none"}, "notes_on_the_results": {"notes": ["Aligned by the mean electrostatic potential, HSE06's valence-band top lies 0.43 eV below r²SCAN's, and its conduction-band bottom 0.20 eV above r²SCAN's, whose gap is 2.67 eV with the supercell's settings. Unless it is said below, a deep level stays put while those edges move, so its depth changes by that edge's shift.", "The level (+1/−1) takes more than one electron at once (negative U), and there the charge 0 lies 0.15 eV higher. The level (−1/−3) takes more than one electron at once, but there the charge −2 lies 0.09 eV higher, so near that a negative U isn't shown.", "At a charge of −3, its 3 nearest S (at first 1.83 Å away) move about 0.35 Å outwards. At a charge of −1, its 3 nearest S (at first 1.83 Å away) move by up to 0.5 Å outwards and 0.4 Å inwards, and two S have formed a bond of 2.14 Å. At a charge of +1, one S atom nearby moves 1.4 Å towards the site, and then has 2 S at 2.09 Å.", "At a charge of 0 the defect can capture a hole from the valence-band top, which frees 1.71 eV. The atoms then move, by 4.3 amu^½ Å in mass-weighted distance, and give 1.38 eV to phonons, so the emission peaks at 0.33 eV. Of that relaxation, 0.13 eV is the correction for the cell's size, mostly for the ions' polarisation beyond it. The motion and its forces are only those within the cell. By the forces that set off that motion, the phonons' mean energy is 18 meV, and so the Huang–Rhys factor is 77. That makes the band 0.37 eV wide at half its height in the cold, and 0.64 eV at 300 K. The two states' parabolas cross 0.02 eV up, which is the classical barrier to capture without light. Any error in HSE06's gap passes into these energies. This capture is at the level (+1/0), 1.71 eV above the valence-band top and 1.59 eV below the conduction-band bottom. That isn't among the levels above, since the state at a charge of 0 misses being stable by 0.15 eV where it comes nearest. In that state, with one unpaired electron and 88% of the atoms' spin on two S, one S atom nearby moves 1.1 Å towards the site, and then has 1 S at 2.09 Å. Stiff modes rule the phonons' mean energy, so the Huang–Rhys factor is a lower bound. By these energies so much of what the capture frees goes to phonons that it would hardly give light, so its peak and width are only for information. The hole is taken from its band's edge, though by this method it first traps itself in this crystal, by 0.27 eV, which would lower the zero-phonon line by as much. In our tests in GaN, this method's emission peaks were 0.15 to 0.9 eV too low.", "With the Fermi level less than 0.23 eV above the valence-band top, or less than 0.65 eV below the conduction-band bottom, its energy is below zero, so it would form until it had pushed the Fermi level back.", "The size correction reaches 1.7 eV, so the energy at a charge of −3 is less sure. Only the nearest neighbours are listed, so longer bonds may be left out. HSE06 often makes so wide a gap too narrow, by a few tenths of an eV or, in the widest, by over 2 eV, so levels may lie further from one edge or both than is given, and one just inside the true gap may be missed. The edges' error also passes into the formation energies of charged states, and of those with a shallow or localised carrier."], "on_the_method": {"known_error": "This sort of defect wasn't checked systematically, but donors' levels deeper than 0.1 eV were 0.4 eV from measured ones on average, and anion vacancies' 0.6 eV; formation energies were 0.5 eV off for Schottky and Frenkel pairs, nearly all in halides, and a like calculation of neutral oxygen vacancies was 0.8 eV off."}}, "run_times": {"this_property": ["Our DFT code, r²SCAN single point (22 atoms, 24 k-points): 12 s on 4 vCPUs (AMD EPYC).", "Our DFT code, HSE06 single point with band energies (22 atoms, 30 k-points, bands at 4 k-points): 2.3 min on 32 vCPUs (AMD EPYC).", "Our DFT code, r²SCAN single point with band energies (22 atoms, 36 k-points, bands at 4 k-points): 18 s on 4 vCPUs (AMD EPYC).", "Our DFT code, r²SCAN DFPT Γ-point phonons, permittivity and Born charges with their ground state (22 atoms, 32 k-points, further k-points of its own for the field's response): 81 s on 16 vCPUs (AMD EPYC).", "pydefect, finite-size charge corrections, 31 runs: 2 to 3 s each on 4 vCPUs (AMD EPYC), summing to 79 s.", "Its runs, timed or not, include those on the perfect crystal, and any on an element, but not those behind its hull of competing phases."]}}